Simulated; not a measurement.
{"formula": "MgMnV2O6", "space_group": "C2/c", "property": "Bader charges", "method": {"name": "r²SCAN+U (U = 1.7 eV on Mn and 1 eV on V), with Bader's analysis of the density", "program": "our DFT code", "known_error": "In our tests on over 100 crystals, our DFT code's and VASP's mean charges of an element differed by 0.01 e in the median, and by about 0.3 e at most, in perchlorates, where our DFT code's match a calculation with all the electrons."}, "notes": ["Sites are numbered by element in the order of the structure's list, and are given only where an element's atoms differ by 0.05 e or more.", "A Bader charge is not an oxidation state: in a salt it's usually smaller, and in an alloy it also counts how the atoms share the space.", "Our own script averages the atoms' charges, and gives any maximum of the density on a bond between two like atoms of a non-metal or metalloid to those atoms.", "The remaining notes are on the crystal's structure and ground state.", "In our tests on oxides, the gap in r²SCAN with a U missed measured ones by 0.5 eV on average, and was about as often too wide as too narrow.", "r²SCAN+U can choose the wrong magnetic order, or give one to a crystal that really has none."], "structure": {"cell": {"a": 9.797, "b": 8.998, "c": 5.291, "beta": 98.84}, "sites": [["Mg", "4e", 0, 0.2215, 0.25], ["Mn", "4e", 0, 0.591, 0.25], ["V", "8f", 0.1986, 0.0979, 0.7926], ["O", "8f", 0.1125, 0.2373, 0.6097], ["O", "8f", 0.1174, 0.4055, 0.1317], ["O", "8f", 0.1396, 0.0724, 0.1106]], "relaxed_in": "r²SCAN+U (U = 1.7 eV on Mn and 1 eV on V)", "starting_structure": "a calculated one from the Alexandria database"}, "values": {"mean_charges_e": {"Mg": 1.77, "Mn": 1.62, "V": 2.1, "O": -1.26}, "charges_of_unlike_sites_e": {"O1": -1.23, "O2": -1.31, "O3": -1.25}, "mean_basin_volumes_Å3": {"Mg": 4.8, "Mn": 9.2, "V": 8.4, "O": 14.1}}, "ground_state": {"method": "r²SCAN+U", "program": "our DFT code", "energy_above_hull_meV_per_atom": 67, "magnetic_order": "ferromagnetic"}, "notes_on_the_results": {"notes": ["The remaining notes are on the crystal's structure and ground state.", "Another structure of this formula, one from the Materials Project in space group Cm, lies 12 meV per atom below the crystal."]}, "run_times": {"this_property": ["Our DFT code, r²SCAN+U single point with Bader charges (20 atoms, 224 k-points, spin-polarised): 30 s on 16 vCPUs (AMD EPYC)."]}}